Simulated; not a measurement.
{"formula": "Ti5Si2P", "space_group": "I4/mcm", "property": "Bader charges", "method": {"name": "r²SCAN, with Bader's analysis of an all-electron density by linearised augmented plane waves (LAPW), on the structure that was relaxed by PAW", "program": "The DFT code, after a first analysis in the DFT code", "known_error": "LAPW is used since a first analysis by PAW showed a very flat density between the atoms. There a small change of the density can create, remove or multiply the electrons outside the atoms, and the DFT code warns that even a small error or strain can change an atom's charge by over 1 e. We give no figure for LAPW's own error, and these values are for one functional, one volume and one k-mesh, and for its default basis. A larger basis can still change or remove a faint maximum."}, "notes": ["Sites are numbered by element in the order of the structure's list, and are given only where an element's atoms differ by 0.05 e or more.", "A Bader charge is not an oxidation state: in a salt it's usually smaller, and in an alloy it also counts how the atoms share the space.", "Our own script averages the atoms' charges, and gives any maximum of the density on a bond between two like atoms of a non-metal or metalloid to those atoms.", "Electrons between the atoms, as in an electride, count as an atom's unless the density has a maximum there."], "values": {"mean_charges_e": {"Ti": 1.06, "Si": -1.66, "P": -1.96}, "charges_of_unlike_sites_e": {"Ti1": 1.13, "Ti2": 1.04}, "mean_basin_volumes_Å3": {"Ti": 11.6, "Si": 19.6, "P": 22.4}}, "structure": {"cell": {"a": 6.442, "c": 11.516}, "sites": [["Ti", "4c", 0, 0, 0], ["Ti", "16l", 0.1648, 0.6648, 0.1521], ["Si", "8h", 0.3686, 0.8686, 0], ["P", "4a", 0, 0, 0.25]], "relaxed_in": "r²SCAN", "starting_structure": "a calculated one from the Alexandria database"}, "ground_state": {"method": "r²SCAN", "program": "dft", "energy_above_hull_meV_per_atom": 49, "magnetic_order": "none"}, "notes_on_the_results": {"notes": ["LAPW finds no maxima of the density that belong to no atom, but a small change of the density could create some.", "A run by PAW on the same build, with a cutoff of 700 eV, has no electrons outside the atoms, and the same charges within 0.01 e."]}, "run_times": {"this_property": ["r²SCAN single point with Bader charges (16 atoms, 432 k-points): 48 s on 4 vCPUs (AMD EPYC).", "r²SCAN all-electron LAPW single point with Bader charges (16 atoms, 432 k-points): 3.5 min on 4 vCPUs (Intel Xeon).", "r²SCAN single point with Bader charges (16 atoms, 432 k-points, 700 eV cutoff): 84 s on 4 vCPUs (Intel Xeon).", "Together these used 23 vCPU-minutes."]}}